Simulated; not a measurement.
{"formula": "HfZrCo2", "space_group": "P4/mmm", "property": "magnetocrystalline anisotropy and orbital moments", "method": {"name": "r²SCAN with spin–orbit coupling, in the projected form, by second variation, summed by tetrahedra", "program": "dft", "known_error": "On 20 ferromagnetic metals in our tests, given their measured structures and orders, it had the measured easy direction for 16 and the anisotropy constant within a factor of two for 10, but another order can reverse its sign. r²SCAN has no unique form for spins that can tilt. On 60 random magnets with small cells, in the DFT code but with smearing, older PAW data and coarser k-meshes, the spin–orbit part in its multicollinear form, which we trust less, differed from the projected form's by a median of 21%, and had the other sign for 6. In the projected form, second variation came within 10% of self-consistent runs for 56 of the 58 of those that had both."}, "notes": ["With so heavy an element, second variation can be a third off a self-consistent result.", "The anisotropy is for 0 K, and includes the dipolar energy. We haven't tested the orbital moments against measurements.", "The remaining notes are on the crystal's structure and ground state.", "r²SCAN puts the magnetic metals Cr, Fe and Co too low in energy beside many of their compounds, so one that has been made can seem unstable, most of all where that element is among its competing phases.", "r²SCAN can give a metal moments that are too large, or that the real one lacks, and can choose the wrong order."], "values": {"anisotropy_constant_MJ_per_m3": -0.45, "anisotropy_energy_meV_per_magnetic_atom": -0.09, "easy_plane_at_right_angles_to": "c", "direction_is_clear_of_the_k_point_error": true, "field_that_turns_it_out_of_the_plane_T": 3.3, "spin_magnetisation_T": 0.34, "orbital_moments_μB": {"spins along c": {"Hf": -0.02, "Zr": -0.007, "Co": 0.059}, "spins along a": {"Hf": -0.013, "Zr": -0.014, "Co": 0.06}}}, "structure": {"cell": {"a": 3.187, "c": 6.386}, "sites": [["Hf", "1a", 0, 0, 0], ["Zr", "1b", 0, 0, 0.5], ["Co", "2h", 0.5, 0.5, 0.2452]], "relaxed_in": "r²SCAN", "starting_structure": "a calculated one from the Alexandria database"}, "ground_state": {"method": "r²SCAN", "program": "dft", "energy_above_hull_meV_per_atom": 2, "magnetic_order": "ferromagnetic"}, "notes_on_the_results": {"notes": ["Spin–orbit coupling is added to the collinear state by second variation. In r²SCAN the spin moments within atomic spheres are Hf −0.20, Zr −0.21, Co 1.47 μB.", "The spins lie in the plane at right angles to c. Along c they cost 0.090 meV per magnetic atom more, so K = −0.45 MJ/m³, to within about 0.06 from the k-points and how they are summed.", "In meV per magnetic atom, the energy along a less that along c is made of −0.094 from spin–orbit coupling in second variation with smearing, +0.003 from removing the smearing and +0.000 from the dipolar fields between the atoms (without a sample's shape). Half the change in each element's spin–orbit energy is Hf −0.119, Zr +0.029, Co +0.006. That splits what two elements cause together equally between them, and would add up to the first part if second order were exact.", "Orbital moments are means over a site's atoms, projected on orthogonalised (Löwdin) atomic orbitals, in second variation, and positive where parallel to the atom's spin.", "As a magnet it has no easy axis, and so no magnetic hardness.", "The dipolar part is summed over the spin density of the run without spin–orbit coupling. It leaves out each atom's field on itself, taking an atom to be all the points that lie nearest to it.", "In its projected form, r²SCAN sees the spin density only along the direction that is being tested, so a tilt of the spins away from that direction has no exchange field.", "The finest k-mesh has 13,824 points. The directions' energies are summed on it by tetrahedra, which have no smearing but converge more slowly with the k-mesh. The density, the spin and orbital moments and the elements' shares have a Gaussian smearing of 0.1 eV. The PAW data and the cutoff, of 561 eV, are the defaults of the DFT code."]}, "run_times": {"this_property": ["r²SCAN single point (4 atoms, 512 k-points, spin-polarised): 12 s on 4 vCPUs (Intel Xeon).", "NumPy and SciPy, dipolar sum over the spin density: 2 s on 4 vCPUs (Intel Xeon).", "r²SCAN single point with force-theorem magnetic anisotropy, continued from the converged state, 2 runs (4 atoms, 512 k-points, spin-polarised): 78 s (4,096-point k-mesh for the non-self-consistent bands) and 2.4 min (13,824-point k-mesh for the non-self-consistent bands) on 4 vCPUs (Intel Xeon).", "Together these used 16 vCPU-minutes."]}}